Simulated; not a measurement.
{"series": "Ions by the loss of vinyl from Si(vinyl)X, in the gas", "what_changes": "the ligand X", "about": "These values are gathered from the members' own records, and the series may have further members that aren't given here. A pair of members is compared in the methods that have both. The methods disagree on it if two put it in opposite orders, each by more than any stated margin, and it's otherwise too close to tell if one is within that margin. Signs are counted likewise. A percentage is null where the mean size is within the margin. Agreement between methods doesn't show that they're right.", "quantities": [{"quantity": "the threshold at 0 K of dissociative attachment, with the electron on what is lost, in eV", "methods_and_checks": ["A threshold is the least energy that an electron has to bring for the parts at rest, with no barrier or resonance calculated, and a negative one means that the step gives out energy. Single points in PySCF, in a triple-zeta basis with diffuse functions (quadruple zeta for CCSD(T)), on ωB97X-D3(BJ) structures, with a shared spin–orbit shift and, unless the value is vertical, zero-point energy. A member may never have been made. Each ion has the lowest form that any start reached. Other isomers weren't searched for, and may lie lower. Thresholds of attachment aren't checked against measurements."], "members": [{"member": "e⁻ + SiH(vinyl) → SiH + C2H3⁻ (X = H)", "ωB97M-V": 2.96, "PBE0-D3(BJ)": 3.0, "r²SCAN-D4": 2.92, "B2GP-PLYP-D3(BJ)": 2.99, "CCSD(T)": 2.93}, {"member": "e⁻ + SiMe(vinyl) → SiMe + C2H3⁻ (X = Me)", "ωB97M-V": 3.0, "PBE0-D3(BJ)": 3.01, "r²SCAN-D4": 2.92, "B2GP-PLYP-D3(BJ)": 3.03, "CCSD(T)": 2.97}, {"member": "e⁻ + Si(vinyl)2 → Si(vinyl) + C2H3⁻ (X = vinyl, vinyl)", "ωB97M-V": 2.97, "PBE0-D3(BJ)": 2.98, "r²SCAN-D4": 2.85, "B2GP-PLYP-D3(BJ)": 3.06, "CCSD(T)": 2.97}, {"member": "e⁻ + Si(vinyl)F → SiF + C2H3⁻ (X = F)", "ωB97M-V": 3.02, "PBE0-D3(BJ)": 3.04, "r²SCAN-D4": 2.97, "B2GP-PLYP-D3(BJ)": 3.04, "CCSD(T)": 2.99}, {"member": "e⁻ + Si(vinyl)Cl → SiCl + C2H3⁻ (X = Cl)", "ωB97M-V": 2.96, "PBE0-D3(BJ)": 2.98, "r²SCAN-D4": 2.89, "B2GP-PLYP-D3(BJ)": 2.99, "CCSD(T)": 2.92}], "agreement": {"margin": 0.05, "all methods": {"on_each_member's_sign": {"agree": 5, "disagree": 0}, "on_each_pair's_order": {"agree": 0, "disagree": 1, "too_close_to_tell": 9}}, "PBE0-D3(BJ) against ωB97M-V": {"on_each_member's_sign": {"agree": 5, "disagree": 0}, "on_each_pair's_order": {"agree": 1, "disagree": 0, "too_close_to_tell": 9}, "mean_difference": 0.02, "mean_absolute_difference_as_percent_of_the_mean_size": 0.7, "mean_absolute_difference_in_changes_between_members_as_percent_of_their_mean_size": null}, "r²SCAN-D4 against ωB97M-V": {"on_each_member's_sign": {"agree": 5, "disagree": 0}, "on_each_pair's_order": {"agree": 1, "disagree": 0, "too_close_to_tell": 9}, "mean_difference": -0.072, "mean_absolute_difference_as_percent_of_the_mean_size": 2.4, "mean_absolute_difference_in_changes_between_members_as_percent_of_their_mean_size": null}, "B2GP-PLYP-D3(BJ) against ωB97M-V": {"on_each_member's_sign": {"agree": 5, "disagree": 0}, "on_each_pair's_order": {"agree": 0, "disagree": 0, "too_close_to_tell": 10}, "mean_difference": 0.04, "mean_absolute_difference_as_percent_of_the_mean_size": 1.3, "mean_absolute_difference_in_changes_between_members_as_percent_of_their_mean_size": null}, "CCSD(T) against ωB97M-V": {"on_each_member's_sign": {"agree": 5, "disagree": 0}, "on_each_pair's_order": {"agree": 2, "disagree": 0, "too_close_to_tell": 8}, "mean_difference": -0.026, "mean_absolute_difference_as_percent_of_the_mean_size": 0.9, "mean_absolute_difference_in_changes_between_members_as_percent_of_their_mean_size": null}}}, {"quantity": "the threshold at 0 K of dissociative ionisation, in eV", "methods_and_checks": ["A threshold is the least energy that an electron has to bring for the parts at rest, with no barrier or resonance calculated, and a negative one means that the step gives out energy. Single points in PySCF, in a triple-zeta basis with diffuse functions (quadruple zeta for CCSD(T)), on ωB97X-D3(BJ) structures, with a shared spin–orbit shift and, unless the value is vertical, zero-point energy. A member may never have been made. Each ion has the lowest form that any start reached. Other isomers weren't searched for, and may lie lower. The check that follows covers only the members that are marked as within it. On 16 measured thresholds of dissociative ionisation (of halomethanes, three hydrides and three carbonyls), ωB97M-V is off by a mean of 0.25 eV (2.1%), which passes the limit of 3% that was set beforehand, as do its trends."], "members": [{"member": "e⁻ + SiH(vinyl) → SiH⁺ + C2H3 + 2 e⁻ (X = H)", "ωB97M-V": 11.39, "PBE0-D3(BJ)": 11.6, "r²SCAN-D4": 11.58, "B2GP-PLYP-D3(BJ)": 11.46, "CCSD(T)": 11.51}, {"member": "e⁻ + SiMe(vinyl) → SiMe⁺ + C2H3 + 2 e⁻ (X = Me)", "ωB97M-V": 10.49, "PBE0-D3(BJ)": 10.63, "r²SCAN-D4": 10.56, "B2GP-PLYP-D3(BJ)": 10.58, "CCSD(T)": 10.64}, {"member": "e⁻ + Si(vinyl)2 → Si(vinyl)⁺ + C2H3 + 2 e⁻ (X = vinyl, vinyl)", "ωB97M-V": 10.25, "PBE0-D3(BJ)": 10.37, "r²SCAN-D4": 10.28, "B2GP-PLYP-D3(BJ)": 10.39, "CCSD(T)": 10.44}, {"member": "e⁻ + Si(vinyl)F → SiF⁺ + C2H3 + 2 e⁻ (X = F)", "ωB97M-V": 10.88, "PBE0-D3(BJ)": 11.09, "r²SCAN-D4": 11.0, "B2GP-PLYP-D3(BJ)": 10.98, "CCSD(T)": 11.02}, {"member": "e⁻ + Si(vinyl)Cl → SiCl⁺ + C2H3 + 2 e⁻ (X = Cl)", "ωB97M-V": 10.78, "PBE0-D3(BJ)": 10.95, "r²SCAN-D4": 10.84, "B2GP-PLYP-D3(BJ)": 10.87, "CCSD(T)": 10.89}], "agreement": {"margin": 0.05, "all methods": {"on_each_member's_sign": {"agree": 5, "disagree": 0}, "on_each_pair's_order": {"agree": 10, "disagree": 0}}, "PBE0-D3(BJ) against ωB97M-V": {"on_each_member's_sign": {"agree": 5, "disagree": 0}, "on_each_pair's_order": {"agree": 10, "disagree": 0}, "mean_difference": 0.17, "mean_absolute_difference_as_percent_of_the_mean_size": 1.6, "mean_absolute_difference_in_changes_between_members_as_percent_of_their_mean_size": 9.4}, "r²SCAN-D4 against ωB97M-V": {"on_each_member's_sign": {"agree": 5, "disagree": 0}, "on_each_pair's_order": {"agree": 10, "disagree": 0}, "mean_difference": 0.094, "mean_absolute_difference_as_percent_of_the_mean_size": 0.9, "mean_absolute_difference_in_changes_between_members_as_percent_of_their_mean_size": 14.2}, "B2GP-PLYP-D3(BJ) against ωB97M-V": {"on_each_member's_sign": {"agree": 5, "disagree": 0}, "on_each_pair's_order": {"agree": 10, "disagree": 0}, "mean_difference": 0.098, "mean_absolute_difference_as_percent_of_the_mean_size": 0.9, "mean_absolute_difference_in_changes_between_members_as_percent_of_their_mean_size": 5.6}, "CCSD(T) against ωB97M-V": {"on_each_member's_sign": {"agree": 5, "disagree": 0}, "on_each_pair's_order": {"agree": 10, "disagree": 0}, "mean_difference": 0.142, "mean_absolute_difference_as_percent_of_the_mean_size": 1.3, "mean_absolute_difference_in_changes_between_members_as_percent_of_their_mean_size": 7.1}}}, {"quantity": "the threshold at 0 K of dissociative attachment, with the electron on what remains, in eV", "methods_and_checks": ["A threshold is the least energy that an electron has to bring for the parts at rest, with no barrier or resonance calculated, and a negative one means that the step gives out energy. Single points in PySCF, in a triple-zeta basis with diffuse functions (quadruple zeta for CCSD(T)), on ωB97X-D3(BJ) structures, with a shared spin–orbit shift and, unless the value is vertical, zero-point energy. A member may never have been made. Each ion has the lowest form that any start reached. Other isomers weren't searched for, and may lie lower. Thresholds of attachment aren't checked against measurements."], "members": [{"member": "e⁻ + SiH(vinyl) → SiH⁻ + C2H3 (X = H)", "ωB97M-V": 2.54, "PBE0-D3(BJ)": 2.17, "r²SCAN-D4": 1.92, "B2GP-PLYP-D3(BJ)": 2.45, "CCSD(T)": 2.35}, {"member": "e⁻ + SiMe(vinyl) → SiMe⁻ + C2H3 (X = Me)", "ωB97M-V": 3.0, "PBE0-D3(BJ)": 2.63, "r²SCAN-D4": 2.39, "B2GP-PLYP-D3(BJ)": 2.88, "CCSD(T)": 2.8}, {"member": "e⁻ + Si(vinyl)2 → Si(vinyl)⁻ + C2H3 (X = vinyl, vinyl)", "ωB97M-V": 2.7, "PBE0-D3(BJ)": 2.32, "r²SCAN-D4": 2.04, "B2GP-PLYP-D3(BJ)": 2.62, "CCSD(T)": 2.52}, {"member": "e⁻ + Si(vinyl)F → SiF⁻ + C2H3 (X = F)", "ωB97M-V": 2.98, "PBE0-D3(BJ)": 2.62, "r²SCAN-D4": 2.41, "B2GP-PLYP-D3(BJ)": 2.87, "CCSD(T)": 2.83}, {"member": "e⁻ + Si(vinyl)Cl → SiCl⁻ + C2H3 (X = Cl)", "ωB97M-V": 2.55, "PBE0-D3(BJ)": 2.2, "r²SCAN-D4": 1.99, "B2GP-PLYP-D3(BJ)": 2.43, "CCSD(T)": 2.36}], "agreement": {"margin": 0.05, "all methods": {"on_each_member's_sign": {"agree": 5, "disagree": 0}, "on_each_pair's_order": {"agree": 7, "disagree": 0, "too_close_to_tell": 3}}, "PBE0-D3(BJ) against ωB97M-V": {"on_each_member's_sign": {"agree": 5, "disagree": 0}, "on_each_pair's_order": {"agree": 8, "disagree": 0, "too_close_to_tell": 2}, "mean_difference": -0.366, "mean_absolute_difference_as_percent_of_the_mean_size": 13.3, "mean_absolute_difference_in_changes_between_members_as_percent_of_their_mean_size": 5.2}, "r²SCAN-D4 against ωB97M-V": {"on_each_member's_sign": {"agree": 5, "disagree": 0}, "on_each_pair's_order": {"agree": 7, "disagree": 0, "too_close_to_tell": 3}, "mean_difference": -0.604, "mean_absolute_difference_as_percent_of_the_mean_size": 21.9, "mean_absolute_difference_in_changes_between_members_as_percent_of_their_mean_size": 18.5}, "B2GP-PLYP-D3(BJ) against ωB97M-V": {"on_each_member's_sign": {"agree": 5, "disagree": 0}, "on_each_pair's_order": {"agree": 8, "disagree": 0, "too_close_to_tell": 2}, "mean_difference": -0.104, "mean_absolute_difference_as_percent_of_the_mean_size": 3.8, "mean_absolute_difference_in_changes_between_members_as_percent_of_their_mean_size": 8.1}, "CCSD(T) against ωB97M-V": {"on_each_member's_sign": {"agree": 5, "disagree": 0}, "on_each_pair's_order": {"agree": 8, "disagree": 0, "too_close_to_tell": 2}, "mean_difference": -0.182, "mean_absolute_difference_as_percent_of_the_mean_size": 6.6, "mean_absolute_difference_in_changes_between_members_as_percent_of_their_mean_size": 8.1}}}]}